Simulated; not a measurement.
{"formula": "Fe2N", "space_group": "P-1", "property": "plasma frequency and Fermi velocity", "method": {"name": "r²SCAN", "program": "The DFT code and BoltzTraP2 26.3.1", "known_error": "In our tests on 28 metals, its plasma frequencies missed the measured ones by 13% in the median and were mostly too high, most of all in the magnets Fe and FeSn, at 1.7 and 2.6 times the measured."}, "notes": ["BoltzTraP2 interpolated the bands from 842 irreducible k-points. The sums over the Fermi surface are at 300 K, without spin–orbit coupling. The plasma frequency is Drude's, unscreened. All electrons are taken to have one mean free path λ, which isn't calculated. Correlations that make electrons heavier are left out.", "These are the figures of the magnetic order that is given, and can change much with that order.", "The remaining notes are on the crystal's structure and ground state.", "r²SCAN can give a metal moments that are too large, or that the real one lacks, and can choose the wrong order."], "values": {"plasma_frequency_eV": 2.13, "rms_fermi_velocity_1e5_m_per_s": 1.94, "resistivity_times_mean_free_path_1e-16_ohm_m2": 22.3, "lowest_plasma_frequency_eV": 2.0, "highest_plasma_frequency_eV": 2.2, "resistivity_times_mean_free_path_along_best_axis_1e-16_ohm_m2": 20.9, "resistivity_times_mean_free_path_along_worst_axis_1e-16_ohm_m2": 24.2, "spin_polarisation_of_current_percent": -45}, "structure": {"cell": {"a": 4.421, "b": 4.931, "c": 5.632, "alpha": 87.57, "beta": 89.12, "gamma": 89.86}, "sites": [["Fe", "2i", 0.2328, 0.0753, 0.1154], ["Fe", "2i", 0.239, 0.612, 0.8837], ["Fe", "2i", 0.2585, 0.5782, 0.3836], ["Fe", "2i", 0.2645, 0.073, 0.6258], ["N", "2i", 0.0036, 0.2587, 0.3777], ["N", "2i", 0.4965, 0.7352, 0.1419]], "relaxed_in": "r²SCAN", "starting_structure": "a calculated one from the Materials Project"}, "ground_state": {"method": "r²SCAN", "program": "dft", "energy_above_hull_meV_per_atom": 88, "magnetic_order": "ferrimagnetic"}, "notes_on_the_results": {"notes": ["The plasma frequency is 2.20 eV at 35° from the normal to the bc plane, 2.18 at 27° from the normal to the ac plane and 2.00 at 29° from c, with a root mean square of 2.13.", "The resistivity times λ is 20.9 × 10⁻¹⁶ Ω m² at 13° from the normal to the bc plane, 22.0 at 14° from the normal to the ac plane and 24.2 at 19° from c, with a harmonic mean of 22.3.", "The mean plasma frequency is 1.11 eV for the majority spin and 1.81 eV for the minority spin, which add in squares. In these sums the two spins have 0.16 and 0.31 states per eV and atom, with root-mean-square velocities of 1.76 and 2.03 × 10⁵ m/s. With one relaxation time, the current's spin polarisation is 45%, in favour of the minority spin.", "The remaining notes are on the crystal's structure and ground state.", "The crystal's relaxation began in space group Pbcn with 12 atoms in the primitive cell, and didn't keep that symmetry."]}, "run_times": {"this_property": ["r²SCAN single point with band energies, 4 runs (12 atoms, 720 k-points, spin-polarised): from 44 s (bands at 320 k-points) to 51 s (bands at 421 k-points) on 16 vCPUs (AMD EPYC), summing to 3.2 min.", "BoltzTraP2, band interpolation and Boltzmann transport, 2 runs (12 atoms): 5 s (11 bands, 295 irreducible k-points) and 7 s (12 bands, 842 irreducible k-points) on 4 vCPUs (Intel Xeon).", "Together these used 52 vCPU-minutes."]}}